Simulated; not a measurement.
{"formula": "Zn2MoO4(TeO3)", "space_group": "P2_1", "property": "electronic permittivity and Born charges", "method": {"name": "HSE06 perturbation theory, with the ions held, on the structure from r²SCAN", "program": "dft", "known_error": "In our tests of HSE06 on 19 crystals without moments, the electronic permittivity was typically 2% from the measured one, and at worst 35% too low."}, "notes": ["Those differ slightly, which adds to the error of any difference between the runs, and can by itself fail a check.", "The indices and the reflectance, at normal incidence, hold well below the gap and above the vibrations, and the polarisability is by Clausius and Mossotti's relation. A single permittivity is a mean over directions, and the single index and the reflectance follow from the mean electronic permittivity. The principal indices are listed lowest first, and the birefringence is their spread.", "Tensors have x along a and y in the plane of a and b, and a Born tensor is that of the atom at its site's listed position, with a row for each direction of the field. An element's sites are numbered in the structure's order.", "The structure's stability wasn't tested in HSE06.", "The values leave out spin–orbit coupling.", "The remaining notes are on the crystal's structure and ground state.", "In a wide-gap oxide of Ti, V, Nb, Ta, Mo or W, the gap in r²SCAN is typically 0 to 15% below the measured edge of absorption, by our tests."], "caution": "Some of these results are doubtful; see the notes after them.", "structure": {"cell": {"a": 5.163, "b": 8.43, "c": 7.267, "beta": 99.53}, "sites": [["Zn", "2a", 0.0233, 0, 0.2616], ["Zn", "2a", 0.4476, 0.176, 0.9859], ["Mo", "2a", 0.4227, 0.67, 0.4832], ["Te", "2a", 0.0141, 0.8886, 0.8574], ["O", "2a", 0.1882, 0.346, 0.954], ["O", "2a", 0.2057, 0.6972, 0.8689], ["O", "2a", 0.2212, 0.5204, 0.5522], ["O", "2a", 0.2454, 0.8484, 0.4473], ["O", "2a", 0.2522, 0.9891, 0.0487], ["O", "2a", 0.2872, 0.1935, 0.3453], ["O", "2a", 0.4966, 0.1096, 0.7337]], "relaxed_in": "r²SCAN", "starting_structure": "a measured one from the Crystallography Open Database"}, "values": {"electronic_permittivity": 3.6, "refractive_index": 1.9, "principal_refractive_indices": [1.874, 1.88, 1.937], "birefringence": 0.063, "reflectance_below_the_gap": 0.096, "electronic_polarisability_Å3_per_formula_unit": 17.3, "electronic_permittivity_tensor": [[3.61, 0, 0.12], [0, 3.53, 0], [0.12, 0, 3.65]], "born_charges_e": [{"site": "Zn1", "mean": 2.65, "tensor": [[2.49, -0.05, -0.06], [-0.7, 2.63, 0.03], [0.01, 0.16, 2.84]]}, {"site": "Zn2", "mean": 2.42, "tensor": [[2.7, -0.04, -0.03], [0.33, 2.21, 0.02], [-0.18, 0.51, 2.35]]}, {"site": "Mo", "mean": 4.49, "tensor": [[4.33, 0.02, 0.1], [-0.1, 4.48, 0.17], [0.33, 0.04, 4.68]]}, {"site": "Te", "mean": 3.45, "tensor": [[3.53, 0.31, 0.56], [0.24, 3.39, 0.87], [0.36, 0.65, 3.43]]}, {"site": "O1", "mean": -1.74, "tensor": [[-1.97, 0.64, 0.63], [0.38, -1.52, 0.18], [0.33, -0.11, -1.72]]}, {"site": "O2", "mean": -1.82, "tensor": [[-1.93, 0.63, -0.3], [0.46, -2.14, 0.09], [-0.21, -0.23, -1.41]]}, {"site": "O3", "mean": -1.77, "tensor": [[-2.13, -1.14, 0.84], [-1.22, -1.95, 0.43], [0.56, 0.36, -1.22]]}, {"site": "O4", "mean": -1.75, "tensor": [[-1.39, 1.16, -0.26], [1.17, -2.81, 0.59], [-0.3, 0.6, -1.05]]}, {"site": "O5", "mean": -1.83, "tensor": [[-1.68, -0.57, -0.63], [-0.77, -1.84, -0.76], [-0.06, -0.31, -1.98]]}, {"site": "O6", "mean": -2.24, "tensor": [[-2.66, 0.33, -1.82], [0.34, -1.39, 0.4], [-1.87, 0.46, -2.67]]}, {"site": "O7", "mean": -1.87, "tensor": [[-1.3, -0.16, 0.97], [-0.25, -1.06, 0.63], [1.04, 0.49, -3.25]]}]}, "ground_state": {"method": "r²SCAN", "program": "dft", "energy_above_hull_meV_per_atom": 0, "magnetic_order": "none"}, "notes_on_the_results": {"notes": ["The field's k-mesh was a little too coarse. So HSE06's response is corrected by two thirds of the change that r²SCAN shows from that mesh to a converged one, since HSE06's electronic permittivity changed by about that share in our tests. Uncorrected, the mean electronic permittivity is 3.56."]}, "run_times": {"this_property": ["HSE06 single point (22 atoms, 8 k-points): 19 s on 16 vCPUs (AMD EPYC).", "HSE06 DFPT permittivity and Born charges with their ground state (22 atoms, 8 k-points): 9.6 min on 16 vCPUs (AMD EPYC).", "r²SCAN DFPT permittivity and Born charges with their ground state (22 atoms, 8 k-points): 55 s on 16 vCPUs (AMD EPYC).", "r²SCAN DFPT permittivity and Born charges with their ground state (22 atoms, 36 k-points, further k-points of its own for the field's response): 42 s on 16 vCPUs (Intel Xeon).", "Together these used 3.1 vCPU-hours."]}}